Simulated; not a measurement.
{"formula": "GaAl4Sb5", "space_group": "Imm2", "property": "vacancy", "of": {"defect": "Ga vacancy", "charge": 0}, "method": {"name": "r²SCAN+rVV10 supercell, relaxed in a fixed cell", "program": "dft", "known_error": "In 25 pure metals the vacancy's energy was 0.3 eV from the measured one on average and up to 1.1 eV off, and five vacancies other than O's in compounds with a gap were 0.2 to 1.1 eV too low; no alloy or metallic compound was checked, and of magnetic compounds only two oxides, whose O vacancies were 0.3 and 0.9 eV too high."}, "notes": ["It is in a supercell of 60 atoms that repeats every 13.0 Å.", "In the compound the chemical potential of Ga is at most its element's, and wherever it is lower, the vacancy costs less by as much.", "Only the neutral defect was calculated, though in a crystal with a gap a charged one may cost less.", "The values leave out spin–orbit coupling.", "The remaining notes are on the crystal's structure and ground state.", "The gap in r²SCAN+rVV10 is typically 20 to 30% too narrow, by our tests.", "With spin–orbit coupling a gap in r²SCAN+rVV10 is usually too narrow, so it needn't be nearer the real one than the gap without."], "values": {"formation_energy_with_its_atom_put_in_its_element_eV": 2.9, "the_same_with_no_atom_moved_eV": 3.19, "element_as": "α-Ga (space group Cmce)", "change_of_net_moment_muB": null}, "structure": {"cell": {"a": 4.35, "b": 21.729, "c": 6.142}, "sites": [["Ga", "2a", 0, 0, 0], ["Al", "4d", 0, 0.1996, 0.0005], ["Al", "4d", 0, 0.4004, 0.0001], ["Sb", "2b", 0, 0.5, 0.7476], ["Sb", "4d", 0, 0.0994, 0.7503], ["Sb", "4d", 0, 0.2999, 0.7506]], "relaxed_in": "r²SCAN+rVV10", "starting_structure": "a calculated one from the Materials Project"}, "ground_state": {"method": "r²SCAN+rVV10", "program": "dft", "energy_above_hull_meV_per_atom": 1, "magnetic_order": "none"}, "notes_on_the_results": {"notes": ["Relaxing moves the nearest atoms: 4 Sb by 0.26 Å inwards on average.", "It has no moment in this cell, where both spins share an odd number of electrons equally, though a lone vacancy would have at least one unpaired. The crystal's gap in r²SCAN+rVV10 is 1.28 eV, and the vacancy leaves 3.0 empty states about 0.1 eV above the valence band.", "A learned potential (PET-OMat) gave DFT its first guess, and found no other low minimum by pushing the atoms around this vacancy. Five further starting structures for DFT had a new bond between two of the vacancy's anions, or one anion moved into the empty site. Those gave no clearly lower form. Also relaxed: the same site from a starting structure with an anion in the empty site, 0.70 eV higher (its largest move is Sb's 2.23 Å, its shortest new contact is Sb–Sb at 2.87 Å and its highest filled level lies about 0.4 eV above the valence band); the same site from a starting structure with an anion in the empty site, 0.83 eV higher (its largest move is Sb's 2.28 Å, its shortest new contact is Sb–Sb at 2.87 Å and its highest filled level lies about 0.4 eV above the valence band)."]}, "run_times": {"this_property": ["The learned potential PET-OMat, relaxations of a supercell with a vacancy (59 atoms, 1 defect position): 41 s on 16 vCPUs (AMD EPYC).", "r²SCAN+rVV10 relaxation in a fixed cell, 7 runs (8 k-points): from 36 s (60 atoms, 4 steps) to 78 s (59 atoms, 8 steps) on 16 vCPUs (AMD EPYC), summing to 6.7 min.", "r²SCAN+rVV10 single point, 14 runs (59 atoms, 8 k-points): from 22 s to 1.7 min (spin-polarised) on 16 vCPUs (AMD EPYC), summing to 13 min.", "r²SCAN+rVV10 single point, 2 runs (10 atoms, 48 k-points): 9 to 13 s each on 4 vCPUs (Intel Xeon).", "Together these used 5.5 vCPU-hours.", "Its runs, timed or not, include those on the perfect crystal, but not any shared ones behind its element's energy."]}}